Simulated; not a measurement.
{"formula": "Zn4TlP3", "space_group": "R-3m", "property": "plasma frequency and Fermi velocity", "method": {"name": "r²SCAN", "program": "The DFT code and BoltzTraP2 26.3.1", "known_error": "In our tests on 28 metals, its plasma frequencies missed the measured ones by 13% in the median and were mostly too high, most of all in the magnets Fe and FeSn, at 1.7 and 2.6 times the measured."}, "notes": ["BoltzTraP2 interpolated the bands from 438 irreducible k-points. The sums over the Fermi surface are at 300 K, without spin–orbit coupling. The plasma frequency is Drude's, unscreened. All electrons are taken to have one mean free path λ, which isn't calculated. Correlations that make electrons heavier are left out."], "caution": "Some of these results are doubtful; see the notes after them.", "structure": {"cell": {"a": 4.002, "c": 34.676}, "sites": [["Zn", "6c", 0, 0, 0.1961], ["Zn", "6c", 0, 0, 0.4124], ["Tl", "3a", 0, 0, 0], ["P", "3b", 0, 0, 0.5], ["P", "6c", 0, 0, 0.2643]], "relaxed_in": "r²SCAN", "starting_structure": "a calculated one, made by putting other elements into a structure from the Materials Project or the Crystallography Open Database and relaxing it with the learned potential PET-OMat"}, "values": {"plasma_frequency_eV": 1.22, "rms_fermi_velocity_1e5_m_per_s": 4.25, "resistivity_times_mean_free_path_1e-16_ohm_m2": 149, "lowest_plasma_frequency_eV": 0.96, "highest_plasma_frequency_eV": 1.62, "resistivity_times_mean_free_path_along_best_axis_1e-16_ohm_m2": 88.8, "resistivity_times_mean_free_path_along_worst_axis_1e-16_ohm_m2": 225}, "ground_state": {"method": "r²SCAN", "program": "dft", "energy_above_hull_meV_per_atom": 37, "magnetic_order": "none"}, "notes_on_the_results": {"notes": ["The plasma frequency is 0.96 eV in the ab plane and 1.62 along c, with a root mean square of 1.22. On their own k-mesh, these sums have 0.064 states per eV and atom at the Fermi level.", "The resistivity times λ is 225 × 10⁻¹⁶ Ω m² in the ab plane and 88.8 along c, with a harmonic mean of 149.", "In this method it has few carriers, whose number rests on a slight overlap of the bands, so these figures are only rough."]}, "run_times": {"this_property": ["r²SCAN single point with band energies (8 atoms, 392 k-points, bands at 66 k-points): 17 s on 4 vCPUs (Intel Xeon).", "r²SCAN single point with band energies, 4 runs (8 atoms, 392 k-points): from 7 s to 16 s (both of those: bands at 320 k-points) on 16 vCPUs, summing to 47 s.", "BoltzTraP2, band interpolation and Boltzmann transport, 3 runs (8 atoms, 6 bands): from 5 s (66 irreducible k-points) to 7 s (438 irreducible k-points) on 4 vCPUs (AMD EPYC), summing to 18 s.", "Together these used 15 vCPU-minutes."]}}